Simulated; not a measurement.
{"formula": "Cu3CoS4", "space_group": "I-42m", "property": "plasma frequency and Fermi velocity", "method": {"name": "r²SCAN", "program": "The DFT code and BoltzTraP2 26.3.1", "known_error": "In our tests on 28 metals, its plasma frequencies missed the measured ones by 13% in the median and were mostly too high, most of all in the magnets Fe and FeSn, at 1.7 and 2.6 times the measured."}, "notes": ["BoltzTraP2 interpolated the bands from 14849 irreducible k-points. The sums over the Fermi surface are at 300 K, without spin–orbit coupling. The plasma frequency is Drude's, unscreened. All electrons are taken to have one mean free path λ, which isn't calculated. Correlations that make electrons heavier are left out.", "These are the figures of the magnetic order that is given, and can change much with that order.", "The remaining notes are on the crystal's structure and ground state.", "Without a U, r²SCAN can turn an insulating sulfide or selenide with moments into a metal, as r²SCAN did GaV₄S₈ in our tests, though most such metals had no gap in HSE06 either.", "r²SCAN can give a metal moments that are too large, or that the real one lacks, and can choose the wrong order."], "structure": {"cell": {"a": 5.16, "c": 10.301}, "sites": [["Cu", "2a", 0, 0, 0], ["Cu", "4d", 0, 0.5, 0.25], ["Co", "2b", 0, 0, 0.5], ["S", "8i", 0.2442, 0.2442, 0.3776]], "relaxed_in": "r²SCAN", "starting_structure": "a calculated one from the Alexandria database"}, "values": {"plasma_frequency_eV": 4.09, "rms_fermi_velocity_1e5_m_per_s": 3.84, "resistivity_times_mean_free_path_1e-16_ohm_m2": 13.0, "lowest_plasma_frequency_eV": 4.0, "highest_plasma_frequency_eV": 4.13, "resistivity_times_mean_free_path_along_best_axis_1e-16_ohm_m2": 12.3, "resistivity_times_mean_free_path_along_worst_axis_1e-16_ohm_m2": 15.0, "spin_polarisation_of_current_percent": 78}, "ground_state": {"method": "r²SCAN", "program": "dft", "energy_above_hull_meV_per_atom": 37, "magnetic_order": "ferromagnetic"}, "notes_on_the_results": {"notes": ["The plasma frequency is 4.13 eV in the ab plane and 4.00 along c, with a root mean square of 4.09.", "The resistivity times λ is 12.3 × 10⁻¹⁶ Ω m² in the ab plane and 15.0 along c, with a harmonic mean of 13.0.", "The mean plasma frequency is 3.86 eV for the majority spin and 1.35 eV for the minority spin, which add in squares. In these sums the two spins have 0.42 and 0.32 states per eV and atom, with root-mean-square velocities of 4.83 and 1.92 × 10⁵ m/s. With one relaxation time, the current's spin polarisation is 78%, in favour of the majority spin."]}, "run_times": {"this_property": ["r²SCAN single point with band energies, 50 runs (8 atoms, 1,024 k-points, spin-polarised): from 20 s (bands at 66 k-points) to 1.8 min (bands at 320 k-points) on 16 vCPUs, summing to 37 min.", "BoltzTraP2, band interpolation and Boltzmann transport, 5 runs (8 atoms): from 8 s (11 bands, 66 irreducible k-points) to 55 s (12 bands, 2,266 irreducible k-points) on 4 vCPUs (AMD EPYC), summing to 99 s.", "BoltzTraP2, band interpolation and Boltzmann transport, 2 runs (8 atoms, 12 bands): 3.9 min (6,517 irreducible k-points) and 20 min (14,849 irreducible k-points) on 32 vCPUs.", "Together these used 23 vCPU-hours."]}}